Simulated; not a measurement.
{"formula": "MnPd5Al2", "space_group": "I4/mmm", "property": "plasma frequency and Fermi velocity", "method": {"name": "r²SCAN", "program": "The DFT code and BoltzTraP2 26.3.1", "known_error": "In our tests on 28 metals, its plasma frequencies missed the measured ones by 13% in the median and were mostly too high, most of all in the magnets Fe and FeSn, at 1.7 and 2.6 times the measured."}, "notes": ["BoltzTraP2 interpolated the bands from 598 irreducible k-points. The sums over the Fermi surface are at 300 K, without spin–orbit coupling. The plasma frequency is Drude's, unscreened. All electrons are taken to have one mean free path λ, which isn't calculated. Correlations that make electrons heavier are left out.", "These are the figures of the magnetic order that is given, and can change much with that order.", "The remaining notes are on the crystal's structure and ground state.", "r²SCAN can give a metal moments that are too large, or that the real one lacks, and can choose the wrong order."], "values": {"plasma_frequency_eV": 4.45, "rms_fermi_velocity_1e5_m_per_s": 6.07, "resistivity_times_mean_free_path_1e-16_ohm_m2": 16.1, "lowest_plasma_frequency_eV": 4.42, "highest_plasma_frequency_eV": 4.51, "resistivity_times_mean_free_path_along_best_axis_1e-16_ohm_m2": 15.8, "resistivity_times_mean_free_path_along_worst_axis_1e-16_ohm_m2": 16.8}, "structure": {"cell": {"a": 4.076, "c": 13.996}, "sites": [["Mn", "2a", 0, 0, 0], ["Pd", "2b", 0, 0, 0.5], ["Pd", "8g", 0, 0.5, 0.138], ["Al", "4e", 0, 0, 0.2517]], "relaxed_in": "r²SCAN", "starting_structure": "a calculated one from the Open Quantum Materials Database"}, "ground_state": {"method": "r²SCAN", "program": "dft", "energy_above_hull_meV_per_atom": 37, "magnetic_order": "antiferromagnetic"}, "notes_on_the_results": {"notes": ["The plasma frequency is 4.42 eV in the ab plane and 4.51 along c, with a root mean square of 4.45. On their own k-mesh, these sums have 0.30 states per eV and atom at the Fermi level.", "The resistivity times λ is 15.8 × 10⁻¹⁶ Ω m² in the ab plane and 16.8 along c, with a harmonic mean of 16.1."]}, "run_times": {"this_property": ["r²SCAN single point with band energies, 8 runs (16 atoms, 392 k-points, spin-polarised): from 18 s (bands at 45 k-points) to 67 s (bands at 320 k-points) on 16 vCPUs (AMD EPYC), summing to 5.8 min.", "BoltzTraP2, band interpolation and Boltzmann transport, 4 runs (16 atoms, 14 bands): from 9 s (45 irreducible k-points) to 13 s (598 irreducible k-points) on 4 vCPUs (AMD EPYC), summing to 42 s.", "Together these used 96 vCPU-minutes."]}}